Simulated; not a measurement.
{"formula": "CsHgAsCl6", "space_group": "P312", "property": "effective masses", "method": {"name": "r²SCAN+rVV10 without spin–orbit coupling or phonons, as the bare bands' conductivity masses, averaged over each edge's carriers at 300 K", "program": "The DFT code and BoltzTraP2 26.3.1", "known_error": "We have no test on bands as narrow as its holes', whose masses depend strongly on the functional, and whose real carriers often hop as small polarons, while in our tests the electrons' masses of 12 semiconductors were 8% off HSE06's."}, "notes": ["A carrier's mass is the harmonic mean over directions.", "The distance to the next band is the least at one k-point, among the states within 0.1 eV of the edge.", "A density-of-states mass gives the effective density of states at 300 K, and can lie under the conductivity mass where a band isn't parabolic.", "The remaining notes are on the crystal's structure and ground state.", "The gap of a halide in r²SCAN+rVV10 is typically 25 to 35% too narrow, by our tests."], "structure": {"cell": {"a": 6.702, "c": 7.689}, "sites": [["Cs", "1a", 0, 0, 0], ["Hg", "1d", "1/3", "2/3", 0.5], ["As", "1f", "2/3", "1/3", 0.5], ["Cl", "6l", 0.378, 0.0186, 0.3078]], "relaxed_in": "r²SCAN+rVV10", "starting_structure": "a calculated one from the Alexandria database"}, "values": {"electron_mass_mₑ": 1.4, "electron_masses_by_direction_mₑ": {"in the ab plane": 1.3, "along c": 1.8}, "electron_density_of_states_mass_mₑ": 1.3, "effective_density_of_conduction_states_at_300_K_per_cm3": 3.7e+19, "conduction_bottom_at": "Γ", "distance_to_the_next_conduction_band_eV": 0.79, "hole_mass_mₑ": 13, "hole_masses_by_direction_mₑ": {"in the ab plane": 26, "along c": 6.6}, "hole_density_of_states_mass_mₑ": 10, "effective_density_of_valence_states_at_300_K_per_cm3": 8.4e+20, "valence_top_at": "A", "distance_to_the_next_valence_band_eV": 0.35}, "ground_state": {"method": "r²SCAN+rVV10", "program": "dft", "energy_above_hull_meV_per_atom": 99, "magnetic_order": "none"}, "run_times": {"this_property": ["r²SCAN+rVV10 single point with band energies, 2 runs (9 atoms, 48 k-points): 17 s (bands at 25 k-points) and 21 s (bands at 33 k-points) on 4 vCPUs (Intel Xeon).", "r²SCAN+rVV10 single point with band energies, 3 runs (9 atoms, 48 k-points): from 11 s (bands at 102 k-points) to 35 s (bands at 320 k-points) on 16 vCPUs (Intel Xeon), summing to 79 s.", "BoltzTraP2, band interpolation and Boltzmann transport (9 atoms, 4 bands, 120 irreducible k-points): 3 s on 4 vCPUs (Intel Xeon).", "Together these used 24 vCPU-minutes."]}}